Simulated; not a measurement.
{"formula": "Ra2H2Te", "space_group": "I4/mmm", "property": "spin–orbit splittings at the band edges", "method": {"name": "r²SCAN with spin–orbit coupling", "program": "dft", "known_error": "In our tests on 11 semiconductors with no atom heavier than tellurium, r²SCAN's split-off energies were typically 5% under the measured ones (in Carrier and Wei, arXiv:cond-mat/0403409), while its gaps are usually too narrow, and its spin splittings have had only one test against measurement (Sakano et al., arXiv:1205.3005)."}, "notes": ["The bands, and so the gap, were made self-consistent with spin–orbit coupling, with no atom moved.", "The crystal has an inversion, which with time reversal keeps every level twofold, so no band's spins are split.", "Coordinates of k are in the reciprocal axes of the conventional cell.", "The remaining notes are on the crystal's structure and ground state.", "Nearly all the compounds of Ra from which the hull is built are copies of like elements' compounds, so a missing competing phase is likelier than usual.", "The gap in r²SCAN+rVV10 is typically 20 to 30% too narrow, by our tests.", "With spin–orbit coupling a gap in r²SCAN+rVV10 is usually too narrow, so it needn't be nearer the real one than the gap without."], "values": {"r²SCAN_gap_without_the_coupling_eV": 2.22, "r²SCAN_gap_with_the_coupling_eV": 1.95, "valence_top_at": "Γ", "conduction_bottom_at": "zone-boundary point k = (0, 0, 1)", "valence_spin_splitting_meV": 0, "valence_spin_splitting_coefficient_α_eV_Å": 0, "conduction_spin_splitting_meV": 0, "conduction_spin_splitting_coefficient_α_eV_Å": 0}, "structure": {"cell": {"a": 4.5, "c": 14.289}, "sites": [["Ra", "4e", 0, 0, 0.36], ["H", "4d", 0, 0.5, 0.25], ["Te", "2a", 0, 0, 0]], "relaxed_in": "r²SCAN+rVV10", "starting_structure": "a guess, made by putting other elements into another crystal's structure, with its cell estimated from like compounds, by learned potentials and a fit to DFT's volumes"}, "ground_state": {"method": "r²SCAN+rVV10", "program": "dft", "energy_above_hull_meV_per_atom": 0, "magnetic_order": "none"}, "notes_on_the_results": {"notes": ["Without the coupling, neither edge is a threefold level that lies clear of the other bands, so no split-off energy is given."]}, "run_times": {"this_property": ["r²SCAN single point, 2 runs (5 atoms): 5 s (75 k-points) and 15 s (256 k-points) on 4 vCPUs (Intel Xeon).", "r²SCAN single point with band energies, 2 runs (5 atoms, 75 k-points): 8 s (bands at 6 k-points) and 10 s (bands at 54 k-points) on 4 vCPUs (Intel Xeon).", "r²SCAN+SOC single point with band energies (5 atoms, 75 k-points, with a search for the band edges over many further k-points): 36 s on 16 vCPUs (Intel Xeon).", "Together these used 12 vCPU-minutes."]}}